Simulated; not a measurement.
{"formula": "La2S3", "space_group": "Pnma", "property": "band gap", "method": {"name": "HSE06, without phonons or spin–orbit coupling, but for the values that name the coupling", "program": "dft", "known_error": "In our tests on 150 semiconductors to which it gave 1 to 4 eV, HSE06 missed the measured gap by 0.3 eV on average, and was up to about 1 eV too narrow in ionic ones."}, "caution": "The crystal's structure or ground state is in some doubt; see the notes after the results.", "structure": {"cell": {"a": 7.588, "b": 4.15, "c": 15.844}, "sites": [["La", "4c", 0.145, 0.25, 0.2045], ["La", "4c", 0.2645, 0.25, 0.9558], ["S", "4c", 0.0103, 0.25, 0.3903], ["S", "4c", 0.1463, 0.25, 0.7802], ["S", "4c", 0.3714, 0.25, 0.567]], "relaxed_in": "r²SCAN+rVV10", "starting_structure": "a measured one from the Crystallography Open Database"}, "values": {"band_gap_eV": 1.73, "gap_type": "direct", "valence_top_at": "Γ", "conduction_bottom_at": "Γ", "least_direct_gap_eV": 1.73, "band_gap_with_spin_orbit_eV": 1.69}, "measured": ["Measured on La2S3 (phase not stated): band gap 2.8 eV.", "Measured on La2S3 (phase not stated): band gap 2.77 eV.", "Measured on La2S3 (γ, Th3P4-defect structure, I-43d): optical gap 2.8 eV."], "ground_state": {"method": "r²SCAN+rVV10", "program": "dft", "energy_above_hull_meV_per_atom": 0, "band_gap_eV": 1.28, "magnetic_order": "none"}, "notes_on_the_results": {"notes": ["The gap with spin–orbit coupling is HSE06's, less the 0.04 eV that the coupling takes from the gap in r²SCAN on this structure.", "The remaining notes are on the crystal's structure and ground state.", "Learned potentials relaxed some other structures of this formula and put them higher, and DFT didn't calculate them, so one may still be lower."]}, "run_times": {"this_property": ["HSE06 single point with band energies (20 atoms, 30 k-points, bands at 1 k-point): 2.5 min on 32 vCPUs (AMD EPYC).", "r²SCAN single point, 2 runs (20 atoms): 11 s (24 k-points) and 24 s (80 k-points) on 4 vCPUs (AMD EPYC).", "r²SCAN single point with band energies (20 atoms, 24 k-points, bands at 44 k-points): 10 s on 16 vCPUs (AMD EPYC).", "r²SCAN single point with band energies (20 atoms, 24 k-points, bands at 4 k-points): 13 s on 4 vCPUs (AMD EPYC).", "r²SCAN+SOC single point with band energies (20 atoms, 24 k-points, with a search for the band edges): 15 min on 16 vCPUs (Intel Xeon).", "Together these used 5.5 vCPU-hours.", "Of these, the runs added for a study of the band edges with spin–orbit coupling used 4.1 vCPU-hours."]}}